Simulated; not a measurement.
{"formula": "HoCu4In", "space_group": "F-43m", "property": "relaxed structure and formation energy", "method": {"name": "r²SCAN", "program": "our DFT code", "known_error": "On compounds of trivalent lanthanides with 4f in the core in our tests, it missed measured volumes by 1.5% and five formation enthalpies by 0.1 eV per atom on average. Its competing phases and elements may have used one too. Put on one zero, their energies agreed within 0.13 meV per atom in nine of ten, but about one magnetic run in fifty ended in another state."}, "notes": ["A learned potential took the relaxation's first steps, and DFT finished it. No distortion of lower symmetry was looked for, except any that an order of spins or orbitals brings, so the crystal may be unstable against one.", "The hull is built from a list of measured and predicted phases of these elements, in the same method. Most of those were relaxed by a learned potential and then loosely by DFT, which in a few left the potential's cell as it was.", "The states at the Fermi level are averaged over about 0.1 eV.", "The formation energy is relative to hcp Ho (taken without spin, though weak 5d moments would lower it by about 20 meV per atom), fcc Cu and tetragonal In.", "Our list of phases has no other structure of this formula, so none was compared.", "Ho is calculated as trivalent, with its 4f electrons held in the core, so their moment and levels are left out. Its PAW file is pslibrary's, regenerated with an added f projector that was set by agreement with VASP.", "Holding 4f in the core leaves false steps in formation energy from one lanthanide to the next. The energy above the hull mostly cancels these steps. A frozen 4f shell overstates the lanthanides' contraction. In our r²SCAN tests against measured cells, insulators' volumes were typically 2% too large with Pr or Nd and 1 to 2% too small with Dy to Tm, against 0.5% too large with Y, La or Lu."], "values": {"formation_energy_eV_per_atom": -0.328, "energy_above_hull_meV_per_atom": 0, "band_gap_eV": 0.0, "states_at_fermi_level_per_eV_per_atom": 0.05, "unenhanced_sommerfeld_coefficient_mJ_per_K2_per_mol_of_atoms": 0.12, "density_g_per_cm3": 9.72, "volume_Å3_per_atom": 15.21, "magnetic_order_without_4f_moments": "none", "dimensions_of_bonding": 3, "is_polar": false, "nearest_neighbours_Å": {"Cu–Cu": 2.52, "Cu–In": 2.96, "Ho–Cu": 2.96}, "neighbours": {"Ho": "12 Cu at 2.96 Å and 4 In at 3.09 Å", "Cu": "6 Cu (3 at 2.52 and 3 at 2.53 Å), 3 In at 2.96 Å and 3 Ho at 2.96 Å [icosahedron]", "In": "12 Cu at 2.96 Å and 4 Ho at 3.09 Å"}, "lowest_mixture_of_other_formulas": [{"formula": "HoCu5In", "space_group": "Pnma", "share_of_atoms": 0.875, "formation_energy_eV_per_atom": -0.254, "structure_is_by_analogy": true}, {"formula": "HoCuIn", "space_group": "P-62m", "share_of_atoms": 0.125, "formation_energy_eV_per_atom": -0.507, "structure_is_from": "the Materials Project"}], "energy_above_that_mixture_meV_per_atom": -42}, "structure": {"cell": {"a": 7.147}, "sites": [["Ho", "4a", 0, 0, 0], ["Cu", "16e", 0.6247, 0.6247, 0.6247], ["In", "4c", 0.25, 0.25, 0.25]], "relaxed_in": "r²SCAN", "before_relaxation": {"source": "a calculated one from the Open Quantum Materials Database", "space_group": "F-43m", "cell": {"a": 7.185}, "sites": [["Ho", "4a", 0, 0, 0], ["Cu", "16e", 0.6247, 0.6247, 0.6247], ["In", "4c", 0.25, 0.25, 0.25]]}}, "notes_on_the_results": {"notes": ["The relaxed crystal is itself among the listed phases, one built by analogy with a form of DyCu₄In.", "No lower state came from starting with parallel spins.", "It has no gap, as the valence and conduction bands overlap, by at least 0.35 eV."]}, "run_times": {"relaxation_and_ground_state": ["The learned potential PET-OMat, first guess at the structure, which DFT may not use (6 atoms): 8 s on 4 vCPUs (AMD EPYC).", "Our DFT code, r²SCAN single point, 5 runs (6 atoms): from 6 s (7×7×7 k-mesh, light settings) to 12 s (1,024 k-points) on 4 vCPUs (AMD EPYC), summing to 42 s.", "Our DFT code, r²SCAN relaxation (6 atoms, 432 k-points, 5 steps): 11 s on 4 vCPUs (AMD EPYC).", "Our DFT code, r²SCAN single point with band energies, 3 runs (6 atoms, 8×8×8 k-mesh): from 8 s (bands at 6 k-points) to 24 s (bands at 256 k-points) on 4 vCPUs (AMD EPYC), summing to 45 s.", "Together these used 7.1 vCPU-minutes."]}}